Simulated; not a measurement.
{"formula": "Y6SbS4", "space_group": "Cmcm", "property": "band gap", "method": {"name": "HSE06, without phonons or spin–orbit coupling", "program": "dft", "known_error": "In our tests HSE06 closed several narrow gaps, of up to 0.3 eV, and an optical one of 0.75 eV. A zero can also be false where the real crystal has a lower symmetry."}, "notes": ["The calculation keeps the crystal's symmetry, so it could miss a gap that needs orbitals or charges to order, or atoms to pair."], "structure": {"cell": {"a": 3.996, "b": 12.855, "c": 19.992}, "sites": [["Y", "4a", 0, 0, 0], ["Y", "4c", 0, 0.1557, 0.25], ["Y", "8f", 0, 0.2703, 0.5903], ["Y", "8f", 0, 0.4561, 0.1595], ["Sb", "4c", 0, 0.8338, 0.25], ["S", "8f", 0, 0.0909, 0.1221], ["S", "8f", 0, 0.3601, 0.0374]], "relaxed_in": "r²SCAN", "starting_structure": "a calculated one from the Alexandria database"}, "values": {"band_gap_eV": 0.0, "band_gap_with_spin_orbit_eV": null}, "ground_state": {"method": "r²SCAN", "program": "dft", "energy_above_hull_meV_per_atom": 8, "band_gap_eV": 0.0, "band_gap_with_spin_orbit_eV": 0.0, "magnetic_order": "none"}, "notes_on_the_results": {"notes": ["HSE06 with spin–orbit coupling wasn't run, since so plain a metal would have no gap with it either."]}, "run_times": {"this_property": ["HSE06 single point with band energies (22 atoms, 40 k-points, bands at 11 k-points): 38 s on 32 vCPUs (AMD EPYC)."]}}